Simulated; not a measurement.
{"formula": "SrCaPCl", "space_group": "P3m1", "property": "relaxed structure and formation energy", "method": {"name": "r²SCAN+rVV10", "program": "dft"}, "notes": ["A learned potential took the relaxation's first steps, and DFT finished it. No distortion of lower symmetry was looked for, except any that an order of spins or orbitals brings, so the crystal may be unstable against one.", "The hull is built from a list of measured and predicted phases of these elements, in the same method. Most of those were relaxed by a learned potential and then loosely by DFT, which in a few left the potential's cell as it was.", "Our list of phases has no other structure of this formula, so none was compared.", "The gap in r²SCAN+rVV10 is typically 20 to 30% too narrow, by our tests."], "structure": {"cell": {"a": 4.386, "c": 7.389}, "sites": [["Sr", "1a", 0, 0, 0], ["Ca", "1b", "1/3", "2/3", 0.3949], ["P", "1c", "2/3", "1/3", 0.229], ["Cl", "1b", "1/3", "2/3", 0.7675]], "relaxed_in": "r²SCAN+rVV10", "before_relaxation": {"source": "a calculated one from the Alexandria database", "space_group": "P3m1", "cell": {"a": 4.41, "c": 7.491}, "sites": [["Sr", "1a", 0, 0, 0], ["Ca", "1b", "1/3", "2/3", 0.3917], ["P", "1c", "2/3", "1/3", 0.2269], ["Cl", "1b", "1/3", "2/3", 0.7637]]}}, "values": {"formation_energy_eV_per_atom": -1.935, "energy_above_hull_meV_per_atom": 49, "cohesive_energy_eV_per_atom": 4.19, "band_gap_eV": 2.24, "gap_is_direct": false, "least_direct_gap_eV": 2.34, "density_g_per_cm3": 2.62, "volume_Å3_per_atom": 30.78, "magnetic_order": "none", "dimensions_of_bonding": 3, "is_polar": true, "nearest_neighbours_Å": {"Ca–Cl": 2.75, "Ca–P": 2.81, "Sr–P": 3.05}, "neighbours": {"Sr": "3 P at 3.05 Å and 3 Cl at 3.06 Å [SrP₃Cl₃ octahedron]", "Ca": "1 Cl at 2.75 Å and 3 P at 2.81 Å [CaClP₃ tetrahedron, angles 102 to 116°]", "P": "3 Ca at 2.81 Å and 3 Sr at 3.05 Å", "Cl": "1 Ca at 2.75 Å and 3 Sr at 3.06 Å"}, "shortest_distances_of_other_pairs_Å": {"Sr–Ca": 3.86}, "lowest_mixture_of_other_formulas": [{"formula": "Ca2PCl", "space_group": "C2/c", "share_of_atoms": 0.5, "formation_energy_eV_per_atom": -1.979, "structure_is_by_analogy": true}, {"formula": "Sr2PCl", "space_group": "I4_1/amd", "share_of_atoms": 0.5, "formation_energy_eV_per_atom": -1.99, "structure_is_from": "our own calculations"}], "energy_above_that_mixture_meV_per_atom": 49}, "notes_on_the_results": {"notes": ["Through its 3 P and 3 Cl, Sr shares edges with 6 Sr and 3 Ca, and corners with 6 Ca. Through its 3 P and 1 Cl, Ca shares edges with 3 Sr, and corners with 6 Sr and 6 Ca (Ca–P–Ca 102°).", "The formation energy is relative to fcc Sr (ferromagnetic in r²SCAN+rVV10, unlike the real metal; the moments lower that metal by about 8 meV per Sr atom), fcc Ca, black P (measured enthalpies usually start from red P or else from white P, which lies higher) and Cl₂ molecules.", "No moments survive from a start with parallel spins.", "The band gap is indirect, from A to M. The least direct gap lies at M."], "on_the_method": {"known_error": "On compounds with a large volume per atom in our tests, it missed measured formation enthalpies by 0.06 eV per atom and volumes by 1.7% on average. Its competing phases and elements may have used any of our builds. Put on one zero, their energies agreed within 0.13 meV per atom in nine of ten, but about one magnetic run in fifty ended in another state."}}, "run_times": {"relaxation_and_ground_state": ["The learned potential PET-MAD, first guess at the structure, which DFT may not use (4 atoms): 11 s on 4 vCPUs (Intel Xeon).", "r²SCAN+rVV10 single point, 2 runs (4 atoms): 3 s (81 k-points, spin-polarised) and 4 s (375 k-points) on 4 vCPUs (AMD EPYC).", "r²SCAN+rVV10 relaxation (4 atoms, 81 k-points, 5 steps): 8 s on 4 vCPUs (Intel Xeon).", "r²SCAN+rVV10 single point with band energies, 3 runs (4 atoms, 81 k-points): from 3 s (bands at 19 k-points) to 10 s (bands at 70 k-points) on 4 vCPUs, summing to 18 s.", "Together these used 2.9 vCPU-minutes."]}}